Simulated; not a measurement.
{"formula": "Mn3Br7Cl", "space_group": "P3m1", "property": "magnetocrystalline anisotropy and orbital moments", "method": {"name": "r²SCAN with spin–orbit coupling, by second variation with a local stand-in for r²SCAN's exchange–correlation kernel in the spins' response", "program": "dft", "known_error": "On 20 ferromagnetic metals in our tests, given their measured structures and orders, it had the measured easy direction for 15 and the anisotropy constant within a factor of two for 10, but another order can reverse its sign."}, "notes": ["The finest k-mesh has 1,200 points, with 162 empty bands and a smearing of 0.1 eV.", "An element's sites are numbered as they come in the structure.", "The remaining notes are on the crystal's structure and ground state.", "r²SCAN+U+rVV10 can choose the wrong magnetic order, or give one to a crystal that really has none."], "caution": "The crystal's structure or ground state is in some doubt; see the notes after the results.", "structure": {"cell": {"a": 7.426, "c": 6.098}, "sites": [["Mn", "3d", 0.168, 0.832, 0], ["Br", "1a", 0, 0, 0.2621], ["Br", "3d", 0.4961, 0.5039, 0.2404], ["Br", "3d", 0.8359, 0.1641, 0.7654], ["Cl", "1b", "1/3", "2/3", 0.7659]], "relaxed_in": "r²SCAN+U+rVV10 (U = 1.7 eV on Mn)", "starting_structure": "a calculated one from the Alexandria database"}, "values": {"anisotropy_constant_MJ_per_m3": null}, "ground_state": {"method": "r²SCAN+U+rVV10", "program": "dft", "energy_above_hull_meV_per_atom": 71, "magnetic_order": "ferromagnetic"}, "notes_on_the_results": {"notes": ["None of the figures below is given as a value, since it is an oxide or a halide that comes out as a metal, which is often false and then spoils the anisotropy.", "Spin–orbit coupling is added to the collinear state by second variation. In r²SCAN the spin moments within atomic spheres are Mn 4.12, Br1 0.11, Br2 −0.06, Br3 −0.05, Cl 0.13 μB. This calculation leaves out the U, so its moments and gap differ from the ground state's. The net spin moment gives μ₀M = 0.52 T.", "The spins come out lying in the plane at right angles to c. Along c they cost 0.53 meV per magnetic atom more, so K = −0.88 MJ/m³, to within about 0.40 from the k-points and their smearing.", "Orbital moments within atomic spheres, in second variation, with the spins along c and then along a, and positive where parallel to the atom's spin: Mn 0.026 and 0.027; Br1 −0.002 and 0.000; Br2 0.018 and 0.019; Br3 0.016 and 0.018 μB.", "The remaining notes are on the crystal's structure and ground state.", "The crystal comes out as a metal with its U, which suits insulators: a U favours moments, and an order of charges or orbitals that would open a gap can be missed."]}, "run_times": {"this_property": ["r²SCAN single point with force-theorem magnetic anisotropy, 2 runs (11 atoms, 150 k-points, spin-polarised): 90 s and 5.6 min (1,200-point k-mesh for the non-self-consistent bands) on 16 vCPUs (Intel Xeon).", "pymatgen, Ewald sums of magnetic dipoles: 1 s on 4 vCPUs (AMD EPYC).", "Together these used 1.9 vCPU-hours."]}}